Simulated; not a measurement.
{"formula": "Sc2Se2S", "space_group": "C2/m", "property": "dielectric response", "method": {"name": "r²SCAN perturbation theory, at 0 K", "program": "dft", "known_error": "In our tests against measurements, in r²SCAN, electronic permittivities over 5, in transition metals' compounds, were typically 16% too high (12 crystals), and static ones from 20 to 40 were 16% off (20, mostly measured at room temperature)."}, "notes": ["In our tests on crystals that have gaps under 1.5 eV and no Pb or Bi, the electronic permittivity was up to 40% off.", "The indices and the reflectance, at normal incidence, hold well below the gap and above the vibrations, and the polarisability is by Clausius and Mossotti's relation. A single permittivity is a mean over directions, and the single index and the reflectance follow from the mean electronic permittivity. The principal indices are listed lowest first, and the birefringence is their spread.", "Tensors have x along a and y in the plane of a and b, and a Born tensor is that of the atom at its site's listed position, with a row for each direction of the field. An element's sites are numbered in the structure's order.", "The listed frequencies are harmonic, at Γ and transverse, with each degenerate set given once. Stability away from Γ wasn't calculated."], "structure": {"cell": {"a": 6.526, "b": 11.458, "c": 6.487, "beta": 107.19}, "sites": [["Sc", "2a", 0, 0, 0], ["Sc", "2d", 0, 0.5, 0.5], ["Sc", "4g", 0, 0.3375, 0], ["Se", "8j", 0.2423, 0.164, 0.2519], ["S", "4i", 0.2745, 0, 0.7683]], "relaxed_in": "r²SCAN", "starting_structure": "a calculated one, made by putting other elements into a structure from the Materials Project or the Crystallography Open Database and relaxing it with the learned potential PET-OMat"}, "values": {"static_permittivity": 22.6, "electronic_permittivity": 8.12, "ionic_permittivity": 14.5, "refractive_index": 2.85, "principal_refractive_indices": [2.771, 2.884, 2.894], "birefringence": 0.123, "reflectance_below_the_gap": 0.231, "electronic_polarisability_Å3_per_formula_unit": 19.5, "static_permittivity_tensor": [[23.5, 0, 1.8], [0, 21.9, 0], [1.8, 0, 22.4]], "electronic_permittivity_tensor": [[8.27, 0, 0.25], [0, 8.32, 0], [0.25, 0, 7.78]], "born_charges_e": [{"site": "Sc1", "mean": 3.68, "tensor": [[5.23, 0, 0.37], [0, 3.26, 0], [0.01, 0, 2.53]]}, {"site": "Sc2", "mean": 4.66, "tensor": [[3.6, 0, 0.25], [0, 3.65, 0], [0.48, 0, 6.73]]}, {"site": "Sc3", "mean": 3.7, "tensor": [[3.74, 0, -0.07], [0, 4.8, 0], [0.03, 0, 2.56]]}, {"site": "Se", "mean": -2.6, "tensor": [[-2.59, 0.37, -0.61], [0.28, -2.86, 0.85], [-0.58, 0.81, -2.37]]}, {"site": "S", "mean": -2.66, "tensor": [[-2.99, 0, 0.98], [0, -2.54, 0], [0.88, 0, -2.45]]}], "infrared_active_frequencies_cm-1": [102, 119, 137, 143, 152, 168, 172, 195, 196, 215, 249, 251, 272, 286, 322], "permittivity_that_each_adds": [1.11, 0.28, 1.19, 0.73, 0.97, 3.85, 1.26, 0.99, 0.17, 1.19, 1.24, 0.83, 0.0, 0.54, 0.1], "other_optical_frequencies_cm-1": [114, 138, 141, 146, 158, 159, 184, 208, 238, 268, 283, 286], "highest_polar_longitudinal_frequency_cm-1": 357}, "ground_state": {"method": "r²SCAN", "program": "dft", "energy_above_hull_meV_per_atom": 8, "magnetic_order": "none"}, "notes_on_the_results": {"notes": ["Of the 14.5 that the ions add to the mean permittivity, 3.85 comes from the vibration at 168 cm⁻¹ (kinetic energy 62% Sc and 38% Se), 1.26 from that at 172 cm⁻¹ (67% Sc and 27% Se) and 1.24 from that at 249 cm⁻¹ (67% S and 29% Sc). The lowest vibration that adds 0.1 or more is at 102 cm⁻¹ (50% Sc and 45% Se), and adds 1.11. The polar vibrations' mean frequency, weighted by what each adds and taken over inverse squares, is 163 cm⁻¹.", "The lowest optical vibration's kinetic energy is 50% Sc and 45% Se, and the highest one's 81% Sc and 13% S.", "The structure's symmetry forbids piezoelectricity.", "The remaining notes are on the crystal's structure and ground state.", "At its size, the gap in r²SCAN is typically 20 to 40% too narrow, by our tests, and can be under half the real one."]}, "run_times": {"this_property": ["r²SCAN DFPT Γ-point phonons, permittivity and Born charges with their ground state (10 atoms, 80 k-points, 96-point k-mesh for the field's response in a reduced basis): 8.9 min on 16 vCPUs (Intel Xeon)."]}}